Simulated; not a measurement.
{"formula": "Li4IBrCl2", "space_group": "Pmn2_1", "property": "refractive index and optical absorption", "method": {"name": "r²SCAN+rVV10 by independent particles, moved to HSE06's gap, without excitons, local fields, phonons or spin–orbit coupling", "program": "dft", "known_error": "In our tests on 54 crystals with direct gaps over 1.2 eV, it missed the refractive index measured below the gap by 3% on average, while Abbe numbers were about a quarter too high, and absorption near the edge was often only half the measured."}, "notes": ["If p, d or f levels of I form a band edge, spin–orbit coupling mixes them, which can shrink the spread between polarisations.", "The onsets rest on HSE06's gap, which is too narrow in such halides, and leave out excitons, which lower a real edge and so take back part of that error. In our tests on five, that gap lay from 1.5 eV under the measured edge of absorption to 0.3 above it.", "The remaining notes are on the crystal's structure and ground state.", "The gap of a halide in r²SCAN+rVV10 is typically 25 to 35% too narrow, by our tests.", "With spin–orbit coupling a gap in r²SCAN+rVV10 is usually too narrow, so it needn't be nearer the real one than the gap without."], "caution": "Some of these results are doubtful; see the notes after them.", "structure": {"cell": {"a": 8.243, "b": 7.074, "c": 6.549}, "sites": [["Li", "2a", 0, 0.1694, 0], ["Li", "2a", 0, 0.7967, 0.4567], ["Li", "4b", 0.2368, 0.6405, 0.9274], ["I", "2a", 0, 0.1696, 0.5725], ["Br", "2a", 0, 0.8148, 0.0714], ["Cl", "4b", 0.2492, 0.3353, 0.0693]], "relaxed_in": "r²SCAN+rVV10", "starting_structure": "a calculated one from the Alexandria database"}, "values": {"refractive_index_at_long_wavelengths": 1.69, "electronic_permittivity": 2.86, "refractive_index_at_589_nm": 1.72, "refractive_index_at_589_nm_by_polarisation": {"along a": 1.71, "along b": 1.72, "along c": 1.72}, "birefringence_at_long_wavelengths": 0.013, "birefringence_at_589_nm": 0.015, "abbe_number": 38, "onset_of_direct_absorption_at_1_per_μm_eV": 6.09, "onset_above_band_gap_eV": 0.22, "onset_of_direct_absorption_at_10_per_μm_eV": 6.79, "direct_absorption_at_589_nm_per_μm": 0, "efficiency_of_an_ideal_solar_cell_0.5_μm_thick_by_direct_absorption_percent": 0.0}, "ground_state": {"method": "r²SCAN+rVV10", "program": "dft", "energy_above_hull_meV_per_atom": 24, "magnetic_order": "none"}, "notes_on_the_results": {"notes": ["Every transition is moved up by 0.57 eV, which makes the least direct gap 5.95 eV, as in HSE06. The band gap in HSE06 is 5.87 eV, and without phonons nothing is absorbed between the two.", "The transition across r²SCAN+rVV10's least direct gap, at Γ, is allowed: its Kane energy 2|p|²/m is 1.77 eV, as a mean over polarisations (5.3 along a, 0.00 along b and 0.00 along c). That is summed over the 2 transitions within about 0.03 eV of the lowest.", "Some polarisation reaches 1 per μm at 5.97 eV, and at 6.19 eV all of them do, a spread of 0.22 eV. By axis, it is first reached at 5.97 eV along a, 6.19 eV along b and 6.13 eV along c.", "Up to 13 eV, the mean ε₂, smoothed by 0.1 eV, has peaks of 4.0 at 7.5 eV, 4.1 at 8.4 eV, 5.7 at 9.3 eV and 4.8 at 10.6 eV.", "Spin–orbit coupling, which is left out, narrows the least direct gap by 0.22 eV, and may move the onsets by as much."]}, "run_times": {"this_property": ["HSE06 single point with band energies (16 atoms, 3×3×3 k-mesh, bands at 7 k-points): 25 s on 16 vCPUs (Intel Xeon).", "r²SCAN+rVV10 single point with independent-particle optics (16 atoms, 48 k-points, 24-point k-mesh for the optics, 121 bands, k·p interpolation between the k-points): 2.2 min on 4 vCPUs (Intel Xeon).", "r²SCAN+rVV10 single point with independent-particle optics (16 atoms, 48 k-points, 1 k-point for the optics, 41 empty bands): 71 s on 4 vCPUs (Intel Xeon).", "Together these used 20 vCPU-minutes."]}}